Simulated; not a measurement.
{"formula": "YbCuSi", "space_group": "P6_3/mmc", "property": "relaxed structure and formation energy", "method": {"name": "r²SCAN", "program": "our DFT code", "known_error": "On alloys and other crystals with few anions or none in our tests, it missed measured formation enthalpies by 0.05 eV per atom and volumes by 1.5% on average."}, "notes": ["The values with spin–orbit coupling rest on a further run, with no atom moved and the spins started along c. All the others leave it out. In our tests on six compounds, our DFT code and VASP differed by 0.01 eV per atom on average in the coupling's effect on the formation energy.", "The hull is built from a list of measured and predicted phases of these elements, in the same method. Most of those were relaxed by a learned potential and then loosely by DFT, which in a few left the potential's cell as it was.", "In our tests the cohesive energies of 22 transition metals missed by 0.4 eV per atom on average, and a compound carries its elements' errors in proportion.", "The states at the Fermi level are averaged over about 0.1 eV.", "The formation energy is relative to fcc Yb, fcc Cu and diamond Si.", "r²SCAN binds trivalent Yb too weakly, by about 0.6 eV for each Yb atom beyond its usual error, and divalent YbCl₂ by 0.4, in our tests against measurement. It also puts Yb's filled 4f levels too high, which narrows the gap of a compound of divalent Yb or closes it."], "caution": "Some of these results are doubtful; see the notes after them.", "structure": {"cell": {"a": 4.059, "c": 7.824}, "sites": [["Yb", "2a", 0, 0, 0], ["Cu", "2c", "1/3", "2/3", 0.25], ["Si", "2d", "1/3", "2/3", 0.75]], "relaxed_in": "r²SCAN", "before_relaxation": {"source": "a measured one from the Crystallography Open Database", "space_group": "P6_3/mmc", "cell": {"a": 4.13, "c": 7.15}, "sites": [["Yb", "2a", 0, 0, 0], ["Cu", "2c", "1/3", "2/3", 0.25], ["Si", "2d", "1/3", "2/3", 0.75]]}}, "values": {"formation_energy_eV_per_atom": -0.571, "energy_above_hull_meV_per_atom": 0, "cohesive_energy_eV_per_atom": 4.1, "band_gap_eV": 0.0, "states_at_fermi_level_per_eV_per_atom": 1.56, "unenhanced_sommerfeld_coefficient_mJ_per_K2_per_mol_of_atoms": 3.68, "density_g_per_cm3": 7.88, "volume_Å3_per_atom": 18.6, "magnetic_order": "antiferromagnetic", "kind_of_order_is_decided_in_this_method": false, "net_moment_μB_per_formula_unit": 0.0, "formation_energy_with_spin_orbit_eV_per_atom": -0.596, "band_gap_with_spin_orbit_eV": 0.0, "states_at_fermi_level_with_spin_orbit_per_eV_per_atom": 2.17, "dimensions_of_bonding": 3, "is_polar": false, "nearest_neighbours_Å": {"Cu–Si": 2.34, "Yb–Cu": 3.05}, "neighbours": {"Yb": "6 Cu at 3.05 Å and 6 Si at 3.05 Å", "Cu": "3 Si at 2.34 Å and 6 Yb at 3.05 Å", "Si": "3 Cu at 2.34 Å and 6 Yb at 3.05 Å"}, "shortest_distances_of_other_pairs_Å": {"Yb–Yb": 3.91}, "lowest_mixture_of_other_formulas": [{"formula": "Yb3Cu2Si4", "space_group": "C2/m", "share_of_atoms": 0.6, "formation_energy_eV_per_atom": -0.632, "structure_is_by_analogy": true}, {"formula": "Yb2Cu3Si", "space_group": "P6_3/mmc", "share_of_atoms": 0.4, "formation_energy_eV_per_atom": -0.392, "structure_is_from": "Alexandria"}], "energy_above_that_mixture_meV_per_atom": -35}, "measured": ["Measured at an unlisted temperature: a = 4.130 Å and c = 7.150 Å (Iandelli, Journal of the Less-Common Metals 90, 121, 1983; COD 1542221). The relaxed volume is 5.7% larger.", "Measured: volume 17.60 Å³/atom (diffraction)."], "notes_on_the_results": {"notes": ["DFT reaches this structure both by itself and after a learned potential has taken the relaxation's first steps. No distortion of lower symmetry was looked for, except any that an order of spins or orbitals brings, so the crystal may be unstable against one.", "Its volume ends 6% larger and its cell's c ends 9% longer than in the measured structure from which it began, which is beyond the usual error.", "Learned potentials relaxed some other structures of this formula and put them higher, and DFT didn't calculate them, so one may still be lower. The nearest are in space groups Imm2 and P-6m2, and are estimated to lie about 5 and 15 meV per atom higher.", "The relaxed crystal is itself among the listed phases, one from the Materials Project, and the Materials Project or the COD lists a sample in its space group.", "The magnetic order is undecided, since the lowest states are too close to rank with confidence. DFT often gives a metal weak moments that the real one lacks, so this one's may not be real.", "Spin–orbit coupling's change in the states at the Fermi level is so large that it may come from a sharp peak in the density of states, and is then unreliable.", "Spin–orbit coupling takes its largest spin moment from 0.41 to 0.26 μB."]}, "run_times": {"relaxation_and_ground_state": ["Our DFT code, r²SCAN single point, 17 runs: from 3 s (6 atoms, 405 k-points, light settings) to 1.8 min (6 atoms, 1,152 k-points, spin-polarised) on 4 vCPUs (AMD EPYC), summing to 12 min.", "Our DFT code, r²SCAN single point, 8 runs (12 atoms, spin-polarised): from 25 s (250 k-points, light settings) to 2.3 min (576 k-points) on 16 vCPUs (AMD EPYC), summing to 9.2 min.", "Our DFT code, r²SCAN relaxation, 7 runs (spin-polarised): from 18 s (6 atoms, 405 k-points, 2 steps) to 5.2 min (12 atoms, 576 k-points, 5 steps) on 16 vCPUs (AMD EPYC), summing to 16 min.", "Our DFT code, r²SCAN relaxation, 2 runs (6 atoms, 196 k-points, spin-polarised): 21 s (2 steps) and 2.5 min (6 steps) on 4 vCPUs (AMD EPYC).", "Our DFT code, r²SCAN single point with band energies (12 atoms, 576 k-points, bands at 108 k-points, spin-polarised): 85 s on 16 vCPUs (AMD EPYC).", "Our DFT code, r²SCAN single point with density of states (12 atoms, 98 k-points, 784-point k-mesh for the density of states, spin-polarised): 33 s on 16 vCPUs (AMD EPYC).", "Our DFT code, r²SCAN+SOC single point with density of states (12 atoms, 98 k-points, 784-point k-mesh for the density of states): 7.5 min on 16 vCPUs (AMD EPYC).", "Together these used 10 vCPU-hours."]}}